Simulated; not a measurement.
{"material": "amorphous SiO₂/largely crystalline HfO₂ with an oxide layer of 75% Pr and 25% Sc", "family": "dipole layers between amorphous silica and largely crystalline hafnia", "design": {"dopant": "Pr", "codopant": "Sc", "share": 25}, "added_cations_1e14_per_cm2": {"Pr": 5.44, "Sc": 1.81}, "method": "Learned potentials made this structure. NEP89 quenched the two films, and PET-MAD relaxed them, and then, with every mass set to 25 u, melted the middle of the stack at 5000 K, held it at 3200 K for 4.5 ps, cooled it to 1400 K in 9 ps and then to 100 K, and relaxed it. r²SCAN in our DFT code at 500 eV (PAW, Γ point, dipole correction) then relaxed it for up to 12 steps, towards 0.12 eV/Å. Atoms tagged 0 stayed where the potentials put them, and those tagged 2 moved as one body. The undoped stacks' and crystalline oxides' values were calculated beforehand in our DFT code, with the same PAW files. A threshold shift is the vacuum step of a blank, which is the same stack with a layer of HfO₂, less this stack's. The learned potential is poor for open 4f shells, so it melted La in place of Pr, and only the DFT relaxation tells the two apart. There Pr is trivalent, with its 4f electrons held in the core, so their levels are left out of the gap.", "check_against_measurements": "This method missed its check: for six elements, differences between mean shifts were 0.32 V off, where 0.25 was allowed and predicting no change gives 0.44. That supports a large change's direction, and not its size. The other quantities are unchecked. No measured shift was compared for Pr. Measured with Sc alone, in other stacks: −0.05 V for a whole film of its oxide, with fixed charge taken out (Adachi et al., ECS Transactions 11(4), 157, 2007).", "limits": "There is no silicon channel, gate metal or fixed charge, and the layer was put at the interface by hand. The potentials have no explicit long-range electrostatics. PET-MAD's energies favour large dipoles more than r²SCAN's do, so it probably exaggerates differences between layers. The slab's free faces can set its gap. The melt's height is fixed by an assumed volume for each oxide, which the added thickness mostly repeats.", "note": "This is one small glass. Its step scatters from glass to glass by 0.6 to 1.2 V, depending on the layer, so only the mean of many is a prediction. A state's shares are as our DFT code divides it among the atoms, and another division would give other shares.", "caution": "Some of these results are doubtful; see the notes after them.", "zero_of_the_shifts": "The blank only adds HfO₂ to HfO₂, which should shift nothing, yet its vacuum step lies 0.26 ± 0.05 V from that of the stack with no layer, for an unknown cause. So the zero of these shifts is unsure by about that much, and those from the blank were mostly more negative than the measured ones.", "threshold_shift_of_all_cells_V": {"mean": -0.651, "standard_error": 0.072, "cells": 128, "mean_from_the_stack_with_no_layer": -0.387}, "r2SCAN": {"vacuum_step_hafnia_less_silica_eV": -1.037, "slab_gap_eV": 3.87, "highest_filled_state_shares": {"O": 0.95, "Si": 0.0, "Hf": 0.05, "Pr": 0.0, "Sc": 0.0}, "lowest_empty_state_shares": {"O": 0.47, "Si": 0.0, "Hf": 0.42, "Pr": 0.1, "Sc": 0.0}, "threshold_shift_V": -0.638, "largest_force_left_eV_per_angstrom": 0.088, "dopants": {"Pr": {"effective_coordination_number": 5.65, "oxygen_bond_angstrom": 2.425, "share_of_its_oxygens_on_Si": 0.29, "share_of_its_oxygens_on_Hf": 0.74}, "Sc": {"effective_coordination_number": 4.92, "oxygen_bond_angstrom": 2.076, "share_of_its_oxygens_on_Si": 0.33, "share_of_its_oxygens_on_Hf": 0.67}}, "Si_O_Si_bridges": 41, "oxygens_on_one_Si": 14, "O_O_bonds": 0}, "structure_from_the_learned_potentials": {"cell_angstrom": [10.5, 10.5, 30.0], "elements": "O O O Si O O O Si Si Si O O O O Si O O O O O O O O O O Si Si O O O Si Si O Si O O Si O O O Si Si Si O Si O O Si O O O O O O O O Si O Si O O Si Si O Si O Si Si O Si O O O Hf O O Hf O O Hf O O O Hf O O Hf Hf Hf O O Hf Hf O O O Hf Hf O O O O O O O Hf O Hf Hf Hf O O O O O O O Hf O O Hf O O Hf O Hf O O O Hf Hf O Hf O O O O O O O O Hf Hf O Pr Sc O O Pr O O O O Pr Sc Pr O O Pr Pr O O O O", "tags": "10011101101011011000001010011010111000100000101001110010001011000011011122122111111212222111221121222212211112121222111122112111111121211222212111111111111111111111", "positions_angstrom": [[10.227, 0.811, 14.447], [8.244, 7.063, 5.492], [1.873, 1.411, 7.311], [6.105, 5.31, 13.172], [4.536, 5.153, 13.57], [2.232, 6.246, 10.501], [1.326, 9.439, 7.581], [7.661, 6.479, 11.238], [9.757, 2.777, 9.921], [7.905, 9.722, 8.788], [9.111, 8.87, 14.833], [9.821, 8.393, 6.77], [6.201, 6.404, 11.954], [3.694, 7.418, 14.768], [4.308, 3.884, 6.701], [2.418, 1.01, 11.786], [6.509, 1.545, 12.456], [9.495, 9.501, 9.117], [7.973, 9.884, 5.577], [5.726, 4.216, 5.977], [7.394, 2.097, 5.845], [3.8, 10.243, 7.806], [1.039, 9.117, 12.084], [7.485, 3.846, 7.894], [5.74, 3.177, 10.386], [7.238, 3.66, 6.281], [0.405, 1.994, 7.061], [0.538, 2.569, 10.859], [7.462, 5.808, 9.779], [1.698, 5.361, 8.047], [6.276, 1.337, 14.069], [2.68, 9.256, 8.428], [3.115, 3.529, 10.851], [2.363, 9.885, 11.59], [8.318, 2.422, 10.708], [7.784, 0.582, 7.907], [1.443, 4.853, 6.517], [3.001, 4.612, 6.006], [1.742, 3.114, 13.092], [8.394, 4.509, 5.502], [8.338, 4.94, 8.752], [3.43, 1.327, 7.701], [1.965, 6.646, 8.987], [0.536, 7.417, 9.044], [7.597, 9.401, 11.62], [4.382, 4.26, 8.305], [9.549, 4.357, 9.66], [0.031, 8.687, 8.173], [7.431, 8.528, 7.749], [2.48, 9.642, 9.98], [4.959, 0.435, 14.273], [8.195, 8.002, 11.027], [0.649, 3.451, 6.424], [0.347, 5.81, 5.714], [7.141, 10.057, 10.195], [4.195, 2.248, 6.614], [9.213, 5.822, 6.029], [9.158, 5.789, 7.656], [6.89, 2.787, 11.466], [9.852, 1.128, 6.181], [2.352, 5.063, 15.254], [1.999, 2.566, 11.592], [8.248, 0.815, 6.353], [3.086, 7.684, 8.368], [8.273, 8.459, 6.334], [10.147, 2.132, 8.456], [3.778, 5.773, 14.909], [4.271, 3.329, 9.693], [3.798, 1.894, 9.173], [9.014, 10.315, 14.057], [6.503, 9.031, 12.746], [6.929, 5.94, 14.432], [9.21, 1.048, 22.232], [5.286, 9.884, 22.933], [7.629, 5.628, 19.23], [4.012, 2.742, 24.13], [5.485, 6.205, 22.62], [5.04, 0.586, 18.115], [9.53, 7.999, 21.723], [6.154, 4.164, 19.616], [9.88, 1.902, 18.432], [0.948, 7.224, 16.885], [10.296, 3.545, 15.608], [2.906, 7.767, 23.876], [0.411, 4.8, 18.301], [1.118, 4.418, 22.437], [5.379, 2.672, 22.59], [7.84, 1.005, 23.768], [0.448, 6.414, 22.42], [9.044, 6.314, 16.138], [7.825, 2.77, 19.87], [8.479, 0.805, 19.695], [2.666, 4.421, 23.739], [3.467, 9.722, 24.325], [9.033, 3.874, 21.948], [5.033, 6.047, 20.479], [0.047, 2.616, 22.697], [4.173, 0.656, 19.906], [6.085, 8.153, 23.422], [6.934, 5.992, 24.117], [3.872, 4.325, 22.094], [6.4, 4.39, 22.213], [6.733, 3.74, 17.613], [8.8, 9.526, 23.73], [1.211, 8.362, 22.967], [0.902, 6.599, 19.053], [5.095, 2.522, 20.479], [6.332, 9.509, 17.682], [9.563, 3.932, 19.889], [8.061, 7.626, 23.291], [4.702, 5.313, 16.144], [9.208, 2.675, 24.25], [2.674, 9.771, 19.306], [1.535, 2.751, 24.302], [1.636, 6.176, 24.181], [1.19, 0.759, 22.762], [0.491, 2.791, 20.619], [8.305, 7.514, 19.933], [0.751, 9.939, 17.23], [5.086, 8.152, 18.456], [10.297, 9.855, 22.168], [3.939, 7.795, 22.218], [10.348, 10.442, 20.198], [1.061, 2.281, 14.735], [6.223, 0.062, 24.508], [4.897, 8.991, 13.881], [7.698, 9.498, 20.037], [4.964, 9.524, 20.772], [8.79, 10.143, 12.45], [3.957, 7.704, 20.131], [0.47, 5.484, 15.895], [7.823, 8.09, 17.776], [7.972, 4.318, 23.615], [2.65, 1.881, 19.124], [6.503, 0.943, 22.203], [4.411, 4.209, 18.628], [0.188, 6.323, 14.112], [6.733, 2.757, 24.098], [9.364, 6.051, 23.627], [3.889, 0.945, 22.254], [4.091, 6.033, 24.139], [1.054, 0.686, 18.747], [2.765, 1.141, 23.901], [7.252, 6.972, 21.596], [0.608, 6.959, 11.82], [8.773, 6.851, 14.215], [8.822, 5.999, 12.26], [6.211, 2.582, 15.092], [2.976, 8.643, 17.032], [3.6, 9.259, 12.443], [1.97, 6.597, 20.831], [10.002, 5.849, 20.514], [10.054, 8.015, 18.959], [6.694, 6.121, 16.924], [9.785, 8.435, 16.962], [8.276, 2.391, 16.525], [5.622, 8.941, 15.923], [6.88, 4.01, 12.553], [4.394, 2.887, 16.732], [2.723, 4.05, 20.15], [2.836, 6.977, 18.543], [7.812, 0.484, 17.804], [2.402, 1.88, 16.029], [7.678, 0.61, 14.644]]}, "structure_after_r2SCAN": {"cell_angstrom": [10.5, 10.5, 30.0], "elements": "O O O Si O O O Si Si Si O O O O Si O O O O O O O O O O Si Si O O O Si Si O Si O O Si O O O Si Si Si O Si O O Si O O O O O O O O Si O Si O O Si Si O Si O Si Si O Si O O O Hf O O Hf O O Hf O O O Hf O O Hf Hf Hf O O Hf Hf O O O Hf Hf O O O O O O O Hf O Hf Hf Hf O O O O O O O Hf O O Hf O O Hf O Hf O O O Hf Hf O Hf O O O O O O O O Hf Hf O Pr Sc O O Pr O O O O Pr Sc Pr O O Pr Pr O O O O", "tags": "10011101101011011000001010011010111000100000101001110010001011000011011122122111111212222111221121222212211112121222111122112111111121211222212111111111111111111111", "positions_angstrom": [[10.211, 0.849, 14.371], [8.244, 7.063, 5.492], [1.873, 1.411, 7.311], [6.168, 5.269, 13.079], [4.597, 5.059, 13.421], [2.235, 6.248, 10.496], [1.326, 9.439, 7.581], [7.675, 6.524, 11.159], [9.799, 2.777, 9.924], [7.905, 9.722, 8.788], [9.183, 8.874, 14.661], [9.821, 8.393, 6.77], [6.231, 6.421, 11.906], [3.736, 7.355, 14.529], [4.308, 3.884, 6.701], [2.538, 1.022, 11.719], [6.492, 1.518, 12.367], [9.495, 9.501, 9.117], [7.973, 9.884, 5.577], [5.726, 4.216, 5.977], [7.394, 2.097, 5.845], [3.8, 10.243, 7.806], [1.127, 9.214, 12.184], [7.485, 3.846, 7.894], [5.797, 3.157, 10.315], [7.238, 3.66, 6.281], [0.405, 1.994, 7.061], [0.609, 2.598, 10.837], [7.433, 5.814, 9.732], [1.698, 5.361, 8.047], [6.243, 1.263, 13.967], [2.68, 9.256, 8.428], [3.18, 3.546, 10.862], [2.428, 9.907, 11.556], [8.376, 2.371, 10.692], [7.784, 0.582, 7.907], [1.443, 4.853, 6.517], [3.001, 4.612, 6.006], [1.817, 3.024, 13.107], [8.394, 4.509, 5.502], [8.338, 4.94, 8.752], [3.43, 1.327, 7.701], [1.965, 6.646, 8.987], [0.536, 7.417, 9.044], [7.681, 9.417, 11.526], [4.382, 4.26, 8.305], [9.539, 4.352, 9.665], [0.031, 8.687, 8.173], [7.431, 8.528, 7.749], [2.394, 9.644, 9.953], [4.958, 0.307, 14.143], [8.216, 8.028, 10.861], [0.649, 3.451, 6.424], [0.347, 5.81, 5.714], [7.121, 10.097, 10.162], [4.195, 2.248, 6.614], [9.213, 5.822, 6.029], [9.158, 5.789, 7.656], [6.934, 2.752, 11.401], [9.852, 1.128, 6.181], [2.427, 4.976, 15.093], [2.069, 2.562, 11.578], [8.248, 0.815, 6.353], [3.086, 7.684, 8.368], [8.273, 8.459, 6.334], [10.147, 2.132, 8.456], [3.834, 5.718, 14.738], [4.305, 3.323, 9.685], [3.798, 1.894, 9.173], [9.04, 10.325, 13.929], [6.666, 8.988, 12.678], [6.993, 5.898, 14.332], [9.512, 1.162, 21.863], [5.589, 9.999, 22.564], [7.98, 5.623, 18.937], [4.315, 2.856, 23.762], [5.788, 6.32, 22.251], [5.379, 0.718, 17.74], [9.862, 8.09, 21.394], [6.393, 4.253, 19.353], [10.171, 1.969, 17.978], [1.12, 7.278, 16.576], [10.299, 3.556, 15.429], [3.208, 7.882, 23.508], [0.692, 4.902, 17.97], [1.42, 4.532, 22.068], [5.682, 2.786, 22.221], [8.142, 1.12, 23.4], [0.751, 6.529, 22.051], [9.136, 6.287, 15.992], [8.132, 2.826, 19.457], [8.894, 0.873, 19.386], [2.968, 4.535, 23.371], [3.769, 9.837, 23.956], [9.307, 3.989, 21.579], [5.391, 6.218, 20.126], [0.35, 2.731, 22.328], [4.472, 0.768, 19.538], [6.387, 8.268, 23.053], [7.237, 6.107, 23.749], [4.174, 4.44, 21.726], [6.702, 4.505, 21.844], [6.833, 3.833, 17.335], [9.102, 9.641, 23.362], [1.514, 8.477, 22.598], [1.176, 6.723, 18.708], [5.44, 2.577, 20.126], [6.562, 9.574, 17.277], [9.762, 4.092, 19.53], [8.363, 7.741, 22.923], [4.771, 5.337, 15.975], [9.511, 2.79, 23.881], [3.004, 9.945, 18.81], [1.837, 2.865, 23.934], [1.938, 6.291, 23.812], [1.492, 0.874, 22.393], [0.729, 2.939, 20.232], [8.619, 7.607, 19.625], [1.007, 9.956, 16.833], [5.371, 8.213, 18.095], [10.599, 9.97, 21.8], [4.242, 7.91, 21.85], [10.793, 10.618, 19.815], [1.078, 2.24, 14.736], [6.526, 0.177, 24.139], [5.0, 8.866, 13.666], [8.174, 9.61, 19.921], [5.257, 9.63, 20.38], [8.874, 10.19, 12.311], [4.252, 7.806, 19.766], [0.548, 5.476, 15.74], [8.028, 8.165, 17.588], [8.274, 4.433, 23.247], [3.0, 2.063, 18.8], [6.805, 1.058, 21.835], [4.626, 4.395, 18.443], [0.253, 6.33, 13.951], [7.036, 2.872, 23.73], [9.667, 6.166, 23.259], [4.192, 1.06, 21.886], [4.393, 6.148, 23.77], [1.412, 0.901, 18.191], [3.067, 1.256, 23.532], [7.574, 7.045, 21.252], [0.608, 7.075, 11.766], [8.828, 6.839, 14.119], [8.866, 6.07, 12.146], [6.164, 2.514, 14.968], [3.127, 8.715, 16.676], [3.73, 9.227, 12.23], [2.276, 6.67, 20.473], [10.298, 5.982, 20.165], [10.351, 8.156, 18.659], [6.772, 6.213, 16.77], [10.007, 8.572, 16.712], [8.325, 2.405, 16.332], [5.841, 8.803, 15.598], [6.98, 4.001, 12.452], [4.487, 2.991, 16.639], [2.863, 4.158, 19.886], [3.096, 7.096, 18.202], [8.165, 0.4, 17.517], [2.299, 1.849, 16.2], [7.679, 0.574, 14.525]]}, "notes_on_the_results": {"known_limit": "Where our DFT code holds a lanthanide's 4f shell in the core, it uses pslibrary's PAW files with an added f projector. That projector was set by agreement with VASP, so a repeat in VASP isn't wholly independent. "}, "run_times": ["melt and quench of 2 cells with the learned potential PET-MAD, 64 runs (164 atoms): 2,229 to 6,141 s each on 4 vCPUs (AMD EPYC, Intel Xeon).", "r²SCAN relaxation in our DFT code, 128 runs (164 atoms): 141 to 1,591 s each on 16 vCPUs (AMD EPYC, Intel Xeon).", "HSE06 single point in our DFT code, 4 runs (164 atoms): 401 to 1,098 s each on 16 vCPUs (AMD EPYC, Intel Xeon)."]}